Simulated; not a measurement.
{"formula": "Ti4Zn3In", "space_group": "P4/mmm", "property": "relaxed structure and formation energy", "method": {"name": "r²SCAN", "program": "dft", "known_error": "On alloys and other crystals with few anions or none in our tests, it missed measured formation enthalpies by 0.05 eV per atom and volumes by 1.5% on average. Its competing phases and elements may have used any of our builds. Put on one zero, their energies agreed within 0.13 meV per atom in nine of ten, but about one magnetic run in fifty ended in another state."}, "notes": ["A learned potential took the relaxation's first steps, and DFT finished it. No distortion of lower symmetry was looked for, except any that an order of spins or orbitals brings, so the crystal may be unstable against one.", "The hull is built from a list of measured and predicted phases of these elements, in the same method. Most of those were relaxed by a learned potential and then loosely by DFT, which in a few left the potential's cell as it was.", "In our tests the cohesive energies of 22 transition metals missed by 0.4 eV per atom on average, and a compound carries its elements' errors in proportion.", "The states at the Fermi level are averaged over about 0.1 eV.", "A label such as Zn1 counts that element's sites, in the structure's order.", "The formation energy is relative to ω-Ti (lower in r²SCAN than its usual form), hcp Zn and tetragonal In.", "Our list of phases has no other structure of this formula, so none was compared.", "r²SCAN can give a metal moments that are too large, or that the real one lacks, and can choose the wrong order."], "values": {"formation_energy_eV_per_atom": -0.273, "energy_above_hull_meV_per_atom": 0, "cohesive_energy_eV_per_atom": 3.47, "band_gap_eV": 0.0, "states_at_fermi_level_per_eV_per_atom": 0.35, "unenhanced_sommerfeld_coefficient_mJ_per_K2_per_mol_of_atoms": 0.81, "density_g_per_cm3": 6.38, "volume_Å3_per_atom": 16.35, "magnetic_order": "antiferromagnetic", "kind_of_order_is_decided_in_this_method": true, "net_moment_μB_per_formula_unit": 0.0, "dimensions_of_bonding": 3, "is_polar": false, "nearest_neighbours_Å": {"Ti–Zn": 2.77, "Zn–In": 2.83}, "neighbours": {"Ti": "6 Zn (4 at 2.77 and 2 at 2.94 Å), 4 Ti at 2.83 Å and 2 In at 2.94 Å [cuboctahedron]", "Zn1": "8 Ti at 2.77 Å and 4 Zn at 2.83 Å [cuboctahedron]", "Zn2": "4 In at 2.83 Å and 8 Ti at 2.94 Å [cuboctahedron]", "Zn3": "8 Ti at 2.77 Å and 4 Zn at 2.83 Å [cuboctahedron]", "In": "4 Zn at 2.83 Å and 8 Ti at 2.94 Å [cuboctahedron]"}, "lowest_mixture_of_other_formulas": [{"formula": "TiZn", "space_group": "P4/mmm", "share_of_atoms": 0.5, "formation_energy_eV_per_atom": -0.263, "structure_is_by_analogy": true}, {"formula": "Ti2ZnIn", "space_group": "P4/mmm", "share_of_atoms": 0.5, "formation_energy_eV_per_atom": -0.283, "structure_is_from": "Alexandria"}], "energy_above_that_mixture_meV_per_atom": 0}, "structure": {"cell": {"a": 4.003, "c": 8.163}, "sites": [["Ti", "4i", 0, 0.5, 0.2355], ["Zn", "1a", 0, 0, 0], ["Zn", "1b", 0, 0, 0.5], ["Zn", "1c", 0.5, 0.5, 0], ["In", "1d", 0.5, 0.5, 0.5]], "relaxed_in": "r²SCAN", "before_relaxation": {"source": "a calculated one from the Alexandria database", "space_group": "P4/mmm", "cell": {"a": 4.013, "c": 8.195}, "sites": [["Ti", "4i", 0, 0.5, 0.2351], ["Zn", "1a", 0, 0, 0], ["Zn", "1b", 0, 0, 0.5], ["Zn", "1c", 0.5, 0.5, 0], ["In", "1d", 0.5, 0.5, 0.5]]}}, "notes_on_the_results": {"notes": ["The relaxed crystal is itself among the listed phases, one from Alexandria."]}, "run_times": {"relaxation_and_ground_state": ["The learned potential PET-MAD, first guess at the structure, which DFT may not use (8 atoms): 14 s on 4 vCPUs (AMD EPYC).", "r²SCAN single point, 12 runs (8 atoms): from 9 s (64 k-points, spin-polarised) to 41 s (384 k-points, spin-polarised, light settings) on 4 vCPUs (AMD EPYC), summing to 4.0 min.", "r²SCAN single point, 10 runs (16 atoms, spin-polarised): from 5 s (196 k-points, light settings) to 13 s (250 k-points, light settings) on 16 vCPUs (AMD EPYC), summing to 94 s.", "r²SCAN relaxation, 5 runs (spin-polarised): from 12 s (8 atoms, 294 k-points, 6 steps) to 22 s (8 atoms, 648 k-points, 5 steps) on 16 vCPUs (AMD EPYC), summing to 83 s.", "r²SCAN single point with band energies (16 atoms, 324 k-points, bands at 103 k-points, spin-polarised): 26 s on 16 vCPUs (AMD EPYC).", "Together these used 71 vCPU-minutes."]}}